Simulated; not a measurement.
{"material": "amorphous InGaZnO₄", "defect": "Sn in place of In", "method": "These results are calculated by density functional theory, in the hybrid HSE06 unless a key names another functional. The film is modelled by 6 periodic cells, with no surface, which were chosen from 8 for a low energy and a wide gap. First the learned potential PET-MAD-S 1.6 quenched them from the melt at about 60 K/ps, with springs to keep hot anions from pairing. r²SCAN then aged each by keeping whichever of over 100 local disturbances lowered it, and r²SCAN+rVV10 relaxed it to zero stress. Plain r²SCAN then relaxed its atoms once more. Each site is a random In atom of a cell. The film only relaxes about the defect, and isn't melted or annealed with it, so an impurity that was there during growth may be bonded otherwise. Our plane-wave PAW DFT code relaxed each charge at fixed volume and spin, first in r²SCAN (500 eV) from distorted starts and from the neighbouring charges' structures, and then in HSE06 (450 eV) from the best of those, at the k-point (¼, ¼, ¼), with Γ too for the band edges. Spin–orbit coupling and zero-point motion are left out. Charged cells have Kumagai and Oba's correction, and vertical levels that of Gake et al., both in our own code, with the film's dielectric constants from perturbation theory in r²SCAN, at Γ in one to three of its cells.", "known_error": "In our tests, mostly on vacancies, H and main-group guests in oxides and nitrides, a site's thermodynamic level in HSE06 moved by 0.05 eV in VASP at the same structures (root mean square), by 0.2 in a cell four times as large, and by 0.2 with 60% more starts, which moved a mean of six sites by 0.1. Most hardly moved, and a few by 1 eV or more. Those starts moved HSE06's vertical levels by 0.4 eV, and formation energies in both HSE06 and r²SCAN by 0.2, apart from two sites in Si₃N₄. Where we compared them, HSE06's gaps of such cells lay from about 1.5 eV under measured ones (SiO₂ and AlN) to about 1 over (Nb₂O₅), so whether a level near an edge is in a real film's gap isn't settled.", "check_against_measurements": "In HSE06, eleven vertical levels in amorphous oxides were 0.9 eV from measured absorption, photoemission and detrapping energies (root mean square), which misses our bar of 0.6, though an absorption also has the attraction that these leave out. The error in a change was 1.2 eV, against 2.1 for predicting none. HSE06's thermodynamic levels in two silicate glasses failed against redox potentials in melts: under 80% of pairs were in order, and changes were worse than predicting none. A melt compensates each charge and these cells don't, and the errors follow the defect's charge, by about 1 eV for each unit.", "definitions": "A level is the Fermi level at which two relaxed charges are equal in energy, whatever barrier lies between them. A vertical level keeps the atoms of its first charge, and has no attraction between electron and hole. Each method's edges are its own highest filled and lowest empty levels of the same cell with nothing added. They can be tail states, and they and the film's own traps can lie on the miscoordinated atoms that a fast quench leaves. U is the level at which a charge gains an electron less that at which it loses one. It is given only at sites where every carrier is on or beside the defect, and the spin on the Sn changes in both steps with no bond between anions made or broken, so its mean needn't be the difference of the mean levels. A carrier counts as spread if under about half of it lies in a sphere of 15 atoms' volume. So small a cell can't hold a shallow, hydrogen-like state. A state with no unpaired electron is spin-restricted. Each method has its own state of each charge, which is the lowest that it found, except that one with a spread carrier has to be 0.7 eV lower to count, and one with a carrier trapped elsewhere 0.5 eV. Charges that weren't tried can be lower, as the film itself can trap further carriers. A bond is any contact within 0.45 Å of the covalent radii's sum that no third atom bridges at over 80°. Formation energies have the Fermi level at the method's own valence edge, and exchange atoms with grey Sn and tetragonal In. They leave out what the glass itself gained, where undoing the defect shows a gain. If the Sn held all the change, its formal valence would be the charge plus 3.", "charges_tried": ["+1", "0", "−1"], "sites": 6, "levels": [{"charges": "+1/0", "above_valence_edge_in_hse06_ev": {"mean": 3.51, "standard_deviation": 0.07, "sites": 3}, "below_conduction_edge_in_hse06_ev": {"mean": -0.76, "standard_deviation": 0.08, "sites": 3}, "above_valence_edge_by_site_in_hse06_ev": [null, null, 3.52, 3.58, null, 3.44], "above_valence_edge_in_r2scan_ev": {"mean": 2.53, "standard_deviation": 0.09, "sites": 2}, "notes_on_hse06": ["At 3 of the 6 sites there is no value, as a carrier is spread over the cell at charge 0.", "At 3 of the 6 sites it lies above the conduction edge, so charge 0 is at best metastable."]}, {"charges": "0/−1", "above_valence_edge_in_hse06_ev": {"mean": 2.49, "standard_deviation": 0.42, "sites": 3}, "below_conduction_edge_in_hse06_ev": {"mean": 0.26, "standard_deviation": 0.38, "sites": 3}, "above_valence_edge_by_site_in_hse06_ev": [null, null, 2.01, 2.68, null, 2.78], "above_valence_edge_in_r2scan_ev": {"mean": 1.58, "standard_deviation": 0.47, "sites": 2}, "notes_on_hse06": ["At 3 of the 6 sites there is no value, as a carrier is spread over the cell at charge 0.", "At 2 of the 6 sites neither charge is the lowest anywhere in the gap.", "At 1 of the 6 sites it lies above the conduction edge, so charge −1 is at best metastable."]}, {"charges": "+1/−1", "above_valence_edge_in_hse06_ev": {"mean": 3.14, "standard_deviation": 0.2, "sites": 6}, "below_conduction_edge_in_hse06_ev": {"mean": -0.45, "standard_deviation": 0.27, "sites": 6}, "above_valence_edge_by_site_in_hse06_ev": [3.19, 3.35, 2.77, 3.13, 3.29, 3.11], "above_valence_edge_in_r2scan_ev": {"mean": 2.17, "standard_deviation": 0.19, "sites": 5}, "notes_on_hse06": ["At all 6 sites it lies above the conduction edge, so charge −1 is at best metastable."]}], "vertical_levels": [{"from_charge": "0", "to_charge": "+1", "above_valence_edge_in_hse06_ev": {"mean": 1.66, "standard_deviation": 0.77, "sites": 3}, "below_conduction_edge_in_hse06_ev": {"mean": 1.09, "standard_deviation": 0.73, "sites": 3}, "above_valence_edge_by_site_in_hse06_ev": [null, null, 0.81, 1.85, null, 2.31], "notes_on_hse06": ["At 3 of the 6 sites there is no value, as a carrier lay away from the defect, the orbital nearest the gap wasn't the defect's, the changed state wasn't found on it, or a calculation failed. The mean leaves such sites out."]}, {"from_charge": "0", "to_charge": "−1", "above_valence_edge_in_hse06_ev": {"mean": 2.94, "sites": 1}, "below_conduction_edge_in_hse06_ev": {"mean": -0.24, "sites": 1}, "above_valence_edge_by_site_in_hse06_ev": [null, null, 2.94, null, null, null], "notes_on_hse06": ["At 5 of the 6 sites there is no value, as a carrier lay away from the defect, the orbital nearest the gap wasn't the defect's, the changed state wasn't found on it, or a calculation failed. The mean leaves such sites out.", "At 1 of the 6 sites it lies within the conduction band."]}, {"from_charge": "−1", "to_charge": "0", "above_valence_edge_in_hse06_ev": {"mean": 1.34, "standard_deviation": 0.21, "sites": 6}, "below_conduction_edge_in_hse06_ev": {"mean": 1.35, "standard_deviation": 0.21, "sites": 6}, "above_valence_edge_by_site_in_hse06_ev": [1.66, 1.46, 1.06, 1.37, 1.22, 1.27]}], "u_by_charge_in_hse06_ev": {"0": {"mean": -1.02, "standard_deviation": 0.44, "sites": 3}}, "states_in_hse06": [{"charge": "+1", "sites_where_it_is_the_lowest_of_the_charges_tried_somewhere_in_the_gap": 6, "sites_by_unpaired_electrons": {"0": 6}, "bonds_of_the_added_Sn": {"O": {"mean_number": 5.3, "mean_length_angstrom": 2.05}}, "formation_energy_in_r2scan_ev": {"mean": -1.22, "standard_deviation": 0.26, "sites": 6}}, {"charge": "0", "sites_by_where_its_carriers_lie": {"some spread over the cell": 3, "on or beside the defect": 3}, "sites_where_it_is_the_lowest_of_the_charges_tried_somewhere_in_the_gap": 0, "sites_by_unpaired_electrons": {"1": 3}, "sites_by_element_with_most_spin": {"Sn": 3}, "spin_on_the_added_Sn_where_the_state_has_unpaired_electrons": {"mean": 0.34, "standard_deviation": 0.03, "sites": 3}, "bonds_of_the_added_Sn": {"O": {"mean_number": 4.7, "mean_length_angstrom": 2.12}, "Zn": {"mean_number": 0.3, "mean_length_angstrom": 2.82}}, "formation_energy_in_r2scan_ev": {"mean": 1.32, "standard_deviation": 0.37, "sites": 2}}, {"charge": "−1", "sites_by_where_its_carriers_lie": {"on or beside the defect": 6}, "sites_where_it_is_the_lowest_of_the_charges_tried_somewhere_in_the_gap": 0, "sites_by_unpaired_electrons": {"0": 6}, "bonds_of_the_added_Sn": {"O": {"mean_number": 3.5, "mean_length_angstrom": 2.19}, "Zn": {"mean_number": 0.3, "mean_length_angstrom": 2.79}, "Ga": {"mean_number": 0.2, "mean_length_angstrom": 2.88}}, "formation_energy_in_r2scan_ev": {"mean": 3.07, "standard_deviation": 0.29, "sites": 5}}], "film": {"cells": 6, "atoms_in_a_cell": {"Ga": 15, "In": 15, "O": 60, "Zn": 15}, "atoms_of_all_its_cells_by_number_of_bonds_in_r2scan": {"Ga": {"4": 48, "5": 37, "6": 5}, "In": {"5": 43, "6": 47}, "O": {"2": 1, "3": 147, "4": 210, "5": 2}, "Zn": {"3": 1, "4": 60, "5": 28, "6": 1}}, "density_in_r2scan_rvv10_g_per_cm3": 6.09, "static_dielectric_constant_in_r2scan": 12.78, "electronic_dielectric_constant_in_r2scan": 4.14, "gap_in_hse06_ev": 2.69, "gap_in_r2scan_ev": 1.5, "cells_found_to_trap_one_hole_stably_with_nothing_added_in_hse06": "6 of 6", "level_of_that_hole_above_valence_edge_in_hse06_ev": {"mean": 0.62, "standard_deviation": 0.11, "sites": 6}, "cells_found_to_trap_one_electron_stably_with_nothing_added_in_hse06": "0 of 6"}, "run_times": ["a batch of r²SCAN relaxations in our DFT code, 78 runs (105 atoms): 16 to 667 s each on 16 vCPUs (AMD EPYC).", "a batch of r²SCAN single points in our DFT code, 6 runs (105 atoms): 10 to 14 s each on 16 vCPUs (AMD EPYC).", "a batch of HSE06 relaxations in our DFT code, 35 runs (105 atoms): 69 to 633 s each on 16 vCPUs (AMD EPYC).", "a batch of HSE06 single points in our DFT code, 12 runs (105 atoms): 35 to 459 s each on 16 vCPUs (AMD EPYC)."]}